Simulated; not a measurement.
{"formula": "AgFe2S3", "space_group": "P2_1/c", "property": "refractive index and optical absorption", "method": {"name": "r²SCAN by independent particles, moved to HSE06's gap, without excitons, local fields, phonons or spin–orbit coupling", "program": "dft", "known_error": "We have no test on magnets, and in our tests on 54 other crystals with direct gaps over 1.2 eV, it missed the refractive index measured below the gap by 3% on average."}, "notes": ["HSE06 can open a false gap in a magnetic chalcogenide, pnictide or intermetallic compound of V, Cr, Fe, Co or Ni that is really a metal, or make a real gap far too wide: in one of our tests three times the measured one.", "The onsets share the error of HSE06's gap. In our tests on 44 magnetic insulators of 3d metals, HSE06 missed the measured gap, mostly an edge of absorption, by 0.7 eV on average, and was usually too wide.", "Coordinates of k are in the reciprocal axes of the conventional cell.", "The remaining notes are on the crystal's structure and ground state.", "r²SCAN's large moments can open a gap in a chalcogenide or pnictide of Fe, Co or Ni that is really a metal, as FeSe is, though a real gap may also be over twice as wide.", "r²SCAN can choose the wrong magnetic order, or give one to a crystal that really has none."], "caution": "Some of these results are doubtful; see the notes after them.", "values": {"refractive_index_at_long_wavelengths": 2.8, "electronic_permittivity": 7.87, "refractive_index_at_589_nm": 3.29, "refractive_index_at_589_nm_by_polarisation": {"along b": 3.14, "at 60° from c": 3.34, "at 29° from a": 3.39}, "birefringence_at_long_wavelengths": 0.167, "birefringence_at_589_nm": 0.253, "abbe_number": null, "onset_of_direct_absorption_at_1_per_μm_eV": 2.35, "onset_above_band_gap_eV": 0.18, "onset_of_direct_absorption_at_10_per_μm_eV": 2.59, "direct_absorption_at_589_nm_per_μm": 0, "efficiency_of_an_ideal_solar_cell_0.5_μm_thick_by_direct_absorption_percent": 14.5}, "structure": {"cell": {"a": 6.657, "b": 6.54, "c": 13.226, "beta": 120.6}, "sites": [["Ag", "4e", 0.1616, 0.114, 0.3299], ["Fe", "4e", 0.1771, 0.6233, 0.5045], ["Fe", "4e", 0.5037, 0.6286, 0.3326], ["S", "4e", 0.1543, 0.2275, 0.0047], ["S", "4e", 0.206, 0.7336, 0.3521], ["S", "4e", 0.4963, 0.7213, 0.6768]], "relaxed_in": "r²SCAN", "starting_structure": "a measured one from the Crystallography Open Database"}, "ground_state": {"method": "r²SCAN", "program": "dft", "energy_above_hull_meV_per_atom": 0, "magnetic_order": "antiferromagnetic"}, "notes_on_the_results": {"notes": ["Every transition is moved up by 1.29 eV, which makes the least direct gap 2.24 eV, as in HSE06. The band gap in HSE06 is 2.17 eV, and without phonons nothing is absorbed between the two.", "The transition across r²SCAN's least direct gap, at the zone-boundary point k = (0.5, 0, −1), is weak: its Kane energy 2|p|²/m is 0.02 eV, as a mean over polarisations. The first transition at that point whose mean Kane energy is 1 eV or more lies 1.83 eV higher.", "The polarisations' onsets lie close together: their spread, from where one reaches 1 per μm to where all do, is 0.02 eV.", "Up to 9 eV, the mean ε₂, smoothed by 0.1 eV, has a peak of 13 at 3.5 eV.", "The mean index rises by 0.7901 from 656 to 486 nm, for an Abbe number of 2.9, which doesn't count, since the crystal absorbs at or near those wavelengths.", "Sunlight (AM1.5G) offers 11.2 mA/cm² above the band gap of 2.17 eV, of which a film 500 nm thick on a mirror, with no reflection at its front, absorbs 8.5 by direct transitions. With only the radiative loss of a perfect absorber with that gap, a film's efficiency would be 14.5%. That is as uncertain as the absorption near the edge.", "The shift exceeds the gap that it corrects, so the strength of the absorption near the edge is uncertain. Where that absorption is strong, the index is uncertain too, even at long wavelengths. In a magnet one shift for all transitions is crude, and those within an ion's own shell, which colour many such crystals, are missing."]}, "run_times": {"this_property": ["HSE06 single point with band energies (24 atoms, 18 k-points, bands at 8 k-points, spin-polarised): 5.0 min on 16 vCPUs (AMD EPYC).", "r²SCAN single point with independent-particle optics, 2 runs (24 atoms, 72 k-points, spin-polarised): 3.2 min (1 k-point for the optics, 74 empty bands) and 47 min (135 empty bands, k·p interpolation between the k-points) on 16 vCPUs (AMD EPYC).", "Together these used 15 vCPU-hours."]}}